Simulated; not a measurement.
{"formula": "LaPd5", "space_group": "P6/mmm", "property": "surface energy and work function", "of": {"face": "(0 0 0 1)", "terminations": ["3 Pd, with LaPd2 at 2.23 Å beneath it as cut", "LaPd2, with 3 Pd at 2.23 Å beneath it as cut"]}, "method": {"name": "r²SCAN on a slab", "program": "dft", "known_error": "In our r²SCAN tests, work functions were 0.2 eV too low on average and up to 0.7 (37 faces of 16 crystals), and five elements' mean surface energies within 21% of measurement; compounds' are untested."}, "notes": ["The surface stress is rough: in our test on one face of a metal, it went from 0.8 to 1.9 N/m with the mesh and the thickness.", "The cut breaks 24.2 La–Pd (3.48 Å) and 24.2 Pd–Pd (2.71 Å) bonds per nm², for the two new faces together.", "The slab's two sides differ, so its energy and stress are their means, and any pair of numbers is in the order of the terminations.", "The slab is bare and stoichiometric. A learned potential (PET-OMat) chose its cut and starting positions, from which r²SCAN relaxed it, with its middle held. A reconstruction may have been missed, and no other thickness was tried."], "values": {"mean_surface_energy_J_per_m2": 1.52, "work_function_eV": [5.02, 4.02], "mean_tensile_surface_stress_averaged_over_directions_N_per_m": 1.4, "outer_atoms_move_out_from_slab_middle_A": [{"Pd": -0.05}, {"La": -0.34, "Pd": 0.07}]}, "structure": {"cell": {"a": 5.346, "c": 4.465}, "sites": [["La", "1a", 0, 0, 0], ["Pd", "2c", "1/3", "2/3", 0], ["Pd", "3g", 0.5, 0, 0.5]], "relaxed_in": "r²SCAN", "starting_structure": "a measured one from the Crystallography Open Database", "slab": {"atoms": 24, "thickness_A": 17.9, "surface_cell": {"a": 5.35, "b": 5.35, "gamma": 120.0}}}, "ground_state": {"method": "r²SCAN", "program": "dft", "energy_above_hull_meV_per_atom": 0, "magnetic_order": "none"}, "run_times": {"this_property": ["The learned potential PET-OMat, first guess at the structure, which DFT may not use (6 atoms): 16 s on 4 vCPUs (AMD EPYC).", "The learned potential PET-OMat, screening and relaxations of candidate slabs, 4 runs (at most 112 atoms): from 39 s (1 face) to 3.7 min (12 faces) on 16 vCPUs (Intel Xeon), summing to 6.3 min.", "r²SCAN relaxation in a fixed cell, 6 runs (cell with vacuum): from 15 s (24 atoms, 49 k-points, 3 steps) to 3.6 min (60 atoms, 21 k-points, 5 steps) on 16 vCPUs (AMD EPYC), summing to 9.5 min.", "r²SCAN single point, 8 runs: from 23 s (24 atoms, 121 k-points, cell with vacuum) to 3.5 min (60 atoms, 55 k-points, cell with vacuum) on 16 vCPUs (AMD EPYC), summing to 12 min.", "r²SCAN single point, 3 runs (6 atoms): from 17 s (1,815 k-points) to 73 s (2,541 k-points) on 4 vCPUs (AMD EPYC), summing to 2.5 min.", "Together these used 7.6 vCPU-hours.", "These runs were for 6 cuts of its faces together."]}}